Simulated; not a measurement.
{"formula": "BaCa2Ag9", "space_group": "R-3m", "property": "optical response and colour of a metal", "method": {"name": "r²SCAN", "program": "dft", "known_error": "In our tests on 21 metals, its reflectance near 633 nm missed the measured one by 4 percentage points in the median, but by 19 to 28 in copper, TiN and AuAl₂, and in an earlier test by 38 in VN."}, "notes": ["The spectrum is that of independent particles, without local fields or spin–orbit coupling. The free electrons' damping isn't calculated, but taken as 0.1 eV. The transitions between bands are smeared by 0.1 eV, and their lifetimes, which would smooth peaks and dips, are left out.", "A reflectance is a flat surface's at normal incidence, and the colour is that of its mirror reflection in daylight. They and ε are means over polarisations. The film is free-standing and has that mean ε, and the sunlight is AM1.5G. The sphere is far smaller than the wavelength, and a value for a range is a mean over photon energy.", "r²SCAN puts the filled d bands of Ag too high, so any transitions from them begin too low, in a true metal by some tenths of an eV.", "The lowest plasmon is taken as the first energy at which ε₁ rises through zero with an ε₂ under 2, or under 5 if that zero is sharp. The strongest peak of energy loss can lie far higher. Over 8 eV ε₁ often grazes zero, so the plasmon can be many eV wide, and another zero could have counted. Its energy hasn't been tested against measurement."], "structure": {"cell": {"a": 5.781, "c": 27.7}, "sites": [["Ba", "3a", 0, 0, 0], ["Ca", "6c", 0, 0, 0.1446], ["Ag", "3b", 0, 0, 0.5], ["Ag", "6c", 0, 0, 0.3328], ["Ag", "18h", 0.1657, 0.8343, 0.2483]], "relaxed_in": "r²SCAN", "starting_structure": "a calculated one from the Alexandria database"}, "values": {"unscreened_plasma_energy_of_free_electrons_eV": 3.92, "least_unscreened_plasma_energy_over_polarisations_eV": 3.59, "polarisation_of_plasmon_and_onset": "along c", "lowest_plasmon_eV": 8.09, "interband_onset_eV": null, "reflectance_percent": {"450 nm": 68, "550 nm": 78, "633 nm": 81, "650 nm": 82}, "permittivity_at_633_nm": {"ε1": -13, "ε2": 6.2}, "interband_ε2": {"0.5 eV": 134, "0.75 eV": 73, "1 eV": 35, "1.25 eV": 22, "1.5 eV": 12, "2 eV": 5.7, "3 eV": 2.3, "5 eV": 4.5}, "plasmonic_quality_−ε1/ε2_at_633_nm": 2.2, "colour_CIELAB": {"L*": 91, "a*": -1, "b*": 8, "C*": 8}, "sunlight_absorbed_by_an_opaque_piece_percent": 22, "daylight_through_a_10_nm_film_percent": 51, "width_of_hyperbolic_range_eV": 0.0, "absorption_of_a_small_sphere_in_water_um2_per_um3": {"400 to 700 nm": 53, "700 to 1350 nm": 2.8}, "mean_interband_ε2_from_800_to_2500_nm": 48}, "ground_state": {"method": "r²SCAN", "program": "dft", "energy_above_hull_meV_per_atom": 16, "magnetic_order": "none"}, "notes_on_the_results": {"notes": ["The free electrons' plasma energy is 3.92 eV (3.6 across c and 4.5 along c). The plasmon is given for light polarised along c, where the crystal conducts best. That polarisation's ε₁ first rises through zero at 3.73 eV, but with an ε₂ of 2.9 that is too damped to count as a plasmon. With such a loss a zero counts only if its width is under a fifth of its energy, and this one's width is 1.37 eV. The lowest zero that is sharp, or has little loss, is the plasmon at 8.09 eV.", "Up to 8 eV, the mean ε₂ of the transitions between bands has a local peak of 4.6 at 4.7 eV. For light polarised along c, the ε₂ of the transitions between bands is already over 1 at 0.3 eV, the lowest energy that is looked at, so no onset is given. A clear window, in which it stays under 1 just above the plasmon, is looked for only where the plasmon lies under 5 eV.", "At 633 nm, depending on the polarisation, it reflects 80% across c and 83% along c, a contrast of 3 points.", "Between 0.5 and 5 eV, a small sphere of it in water absorbs with its most prominent peak at 2.99 eV, where its cross-section for each volume is 128 μm² per μm³ and ε is −3.6 + 2.1i for the polarisation that absorbs most. The sphere's plasmon needs ε₁ near −3.5 and a small ε₂.", "From 4.87 eV to 5.17 eV, ε₁ is negative for one polarisation and positive for another, and that is the widest of several such stretches. But to count as hyperbolic it has to be larger in size than ε₂ in both, and no such range is 0.05 eV wide. Within that stretch it comes nearest at 5.00 eV, where ε is 0.23 + 4.6i across c and −0.33 + 4.3i along c."]}, "run_times": {"this_property": ["r²SCAN single point with independent-particle optics (12 atoms, 256 k-points, 193 bands, k·p interpolation between the k-points): 1.9 min on 4 vCPUs (AMD EPYC)."]}}